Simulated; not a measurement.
{"formula": "Cs3Nb2AsSe11", "space_group": "Cc", "property": "relaxed structure and ground state", "method": {"name": "r²SCAN-L", "program": "VASP 6.6.1", "in_general": "The crystal is relaxed with density functional theory in VASP, a plane-wave PAW code, using r²SCAN-L, a meta-GGA functional that takes the density's Laplacian in place of the orbitals' kinetic energy, with spin. DFT starts from a learned potential's guess (PET-MAD or PET-OMat) where that lies near the starting structure, and from the starting structure too where the guess goes far. A few collinear magnetic orders are tried wherever a moment survives, and the relaxation keeps the starting symmetry unless such an order lowers it. All this is at 0 K, for perfectly ordered crystals, without zero-point energy, spin–orbit coupling, a Hubbard U or long-range dispersion forces. VASP gives the energies, forces and stresses, and our own optimiser moves the atoms and the cell, with the stress corrected for the finite cutoff. With moments it converges badly in VASP at these settings. In our tests on 16 small magnets a tenth of its runs failed, and only four crystals had a result after four or more hours on 16 CPUs. Four elements that it doesn't take here converged in it to energies that seem too low by over 0.1 eV per atom, and a compound could do the same.", "caveats": ["In our tests this functional took one or more elements, which it isn't run on, to energies that seem too low by over 0.1 eV per atom. A compound could do the same."]}, "values": {"volume_Å3_per_atom": 32.71, "density_g_per_cm3": 4.56, "formation_energy_eV_per_atom": -0.875, "band_gap_eV": 1.32, "least_direct_gap_eV": 1.4, "magnetic_order": "none"}, "structure": {"cell": {"a": 15.444, "b": 14.052, "c": 10.346, "beta": 97.9}, "sites": [["Cs", "4a", 0, 0.069, 0], ["Cs", "4a", 0.1095, 0.4193, 0.7605], ["Cs", "4a", 0.2516, 0.074, 0.6677], ["Nb", "4a", 0.1968, 0.2325, 0.2742], ["Nb", "4a", 0.3802, 0.2999, 0.0892], ["As", "4a", 0.4628, 0.1665, 0.8293], ["Se", "4a", 0.0266, 0.1652, 0.671], ["Se", "4a", 0.0897, 0.3072, 0.0869], ["Se", "4a", 0.1129, 0.3382, 0.4291], ["Se", "4a", 0.1326, 0.0886, 0.3293], ["Se", "4a", 0.2055, 0.2116, 0.0224], ["Se", "4a", 0.2954, 0.4571, 0.0288], ["Se", "4a", 0.3002, 0.4034, 0.2462], ["Se", "4a", 0.3198, 0.2596, 0.472], ["Se", "4a", 0.3633, 0.1746, 0.292], ["Se", "4a", 0.3933, 0.115, 0.0168], ["Se", "4a", 0.3976, 0.3205, 0.8392]], "relaxed_in": "r²SCAN-L", "starting_structure": "a measured one from the Crystallography Open Database", "before_relaxation": {"space_group": "Cc", "cell": {"a": 15.254, "b": 13.748, "c": 10.187, "beta": 98.37}, "sites": [["Cs", "4a", 0, 0.0683, 0], ["Cs", "4a", 0.1088, 0.4239, 0.7581], ["Cs", "4a", 0.2521, 0.0761, 0.6726], ["Nb", "4a", 0.1986, 0.2302, 0.2736], ["Nb", "4a", 0.3805, 0.2973, 0.0875], ["As", "4a", 0.4662, 0.1649, 0.8272], ["Se", "4a", 0.0277, 0.1669, 0.6697], ["Se", "4a", 0.0895, 0.3078, 0.084], ["Se", "4a", 0.1156, 0.336, 0.4323], ["Se", "4a", 0.1316, 0.0873, 0.3293], ["Se", "4a", 0.2045, 0.2109, 0.0186], ["Se", "4a", 0.2949, 0.4583, 0.0279], ["Se", "4a", 0.3017, 0.4036, 0.2461], ["Se", "4a", 0.3247, 0.2558, 0.4738], ["Se", "4a", 0.3655, 0.17, 0.2918], ["Se", "4a", 0.3957, 0.1104, 0.0126], ["Se", "4a", 0.3973, 0.3198, 0.8341]]}}, "measured": ["Measured at an unlisted temperature: a = 15.254 Å, b = 13.748 Å, c = 10.187 Å and β = 98.37° (Do and Kanatzidis, Journal of Alloys and Compounds 381, 41, 2004; COD 1536475). The relaxed volume is 5.2% larger. In the measured cell, the relaxed fractional coordinates put every atom within 0.09 Å of its measured place."], "notes_on_the_results": {"notes": ["Relaxed Cs₃Nb₂AsSe₁₁: space group Cc, 34 atoms in the primitive cell, 32.71 Å³ per atom, 4.56 g/cm³", "Neighbours: Cs1 has 11 Se at 3.58 to 4.33 Å [1 more Se at 4.56 Å]. Cs2 has 11 Se at 3.62 to 4.35 Å and 1 As at 4.26 Å [1 more Se at 4.62 Å]. Cs3 has 10 Se at 3.50 to 4.37 Å and 1 As at 3.69 Å [2 more Se at 4.68 to 4.80 Å]. Nb1 has 7 Se at 2.36 to 2.92 Å [distorted NbSe₇ pentagonal bipyramid]. Nb2 has 7 Se at 2.35 to 2.96 Å [distorted NbSe₇ pentagonal bipyramid]. As has 3 Se (1 at 2.40, 1 at 2.41 and 1 at 2.45 Å) and 2 Cs at 3.69 and 4.26 Å. Se1 and Se4 have 1 Nb at 2.35 to 2.36 Å and 4 Cs at 3.50 to 3.86 Å. Se2 and Se6 have 1 Se at 2.36 to 2.40 Å, 1 Nb at 2.59 to 2.60 Å (Se–Se–Nb 63 to 64°) and 3 Cs (2 at 3.58 to 3.78 and 1 at 4.24 to 4.35 Å). Se3 has 1 As at 2.41 Å, 1 Nb at 2.65 Å (As–Se–Nb 104°) and 2 Cs at 3.62 and 3.83 Å. Se5 has 1 Se at 2.40 Å, 2 Nb at 2.64 and 2.96 Å and 4 Cs at 3.73 to 4.31 Å. Se7 and Se9 have 1 Se at 2.36 to 2.39 Å, 2 Nb at 2.61 to 2.92 Å and 2 Cs at 3.79 to 4.08 Å. Se8 has 1 Se at 2.39 Å, 1 Nb at 2.62 Å (Se–Se–Nb 64°) and 2 Cs at 3.55 and 3.66 Å. Se10 and Se11 have 1 As at 2.40 to 2.45 Å, 1 Nb at 2.65 to 2.72 Å (As–Se–Nb 90 to 92°) and 3 Cs at 3.90 to 4.37 Å. The shortest Nb–Nb distance is 3.75 Å.", "Formation energy: −0.875 eV per atom, from bcc Cs (space group Im-3m), bcc Nb (space group Im-3m), grey As (space group R-3m) and trigonal Se (space group P3_121).", "Magnetism: no moments survive from a start with parallel spins.", "Band gap (r²SCAN-L): 1.32 eV, indirect, from Γ to a point near k = (0.85, 0, −0.53). The least direct gap is 1.40 eV, at a point near k = (0.77, 0, −0.52). Here k is in the reciprocal axes of the conventional cell."]}, "run_times": {"this_calculation": ["The learned potential PET-MAD, first guess at the structure, which DFT may not use (34 atoms): 17 s on 4 vCPUs (AMD EPYC).", "VASP, r²SCAN-L single point, 2 runs (34 atoms): 16 min (9 k-points, spin-polarised, light settings) and 21 min (24 k-points) on 16 vCPUs (AMD EPYC).", "The learned potential PET-OMat, finite-difference Hessian to precondition DFT's relaxation (34 atoms): 18 s on 4 vCPUs (AMD EPYC).", "VASP, r²SCAN-L relaxation (34 atoms, 9 k-points, 8 steps): 62 min on 16 vCPUs (AMD EPYC).", "VASP, r²SCAN-L single point with band energies (34 atoms, 12 k-points, bands at 133 k-points): 75 min on 16 vCPUs (AMD EPYC).", "Together these used 46 vCPU-hours."]}}